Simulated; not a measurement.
{"formula": "ZnGaAl", "space_group": "I4mm", "property": "relaxed structure and formation energy", "method": {"name": "r²SCAN", "program": "dft", "known_error": "On alloys and other crystals with few anions or none in our tests, it missed measured formation enthalpies by 0.05 eV per atom and volumes by 1.5% on average. Its competing phases and elements may have used any of our builds. Put on one zero, their energies agreed within 0.13 meV per atom in nine of ten, but about one magnetic run in fifty ended in another state."}, "notes": ["A learned potential took the relaxation's first steps, and DFT finished it. No distortion of lower symmetry was looked for, except any that an order of spins or orbitals brings, so the crystal may be unstable against one.", "The hull is built from a list of measured and predicted phases of these elements, in the same method. Most of those were relaxed by a learned potential and then loosely by DFT, which in a few left the potential's cell as it was.", "The states at the Fermi level are averaged over about 0.1 eV.", "The formation energy is relative to hcp Zn, α-Ga and fcc Al.", "Our list of phases has no other structure of this formula, so none was compared."], "values": {"formation_energy_eV_per_atom": 0.081, "energy_above_hull_meV_per_atom": 81, "cohesive_energy_eV_per_atom": 2.55, "band_gap_eV": 0.0, "states_at_fermi_level_per_eV_per_atom": 0.33, "unenhanced_sommerfeld_coefficient_mJ_per_K2_per_mol_of_atoms": 0.78, "density_g_per_cm3": 5.65, "volume_Å3_per_atom": 15.87, "magnetic_order": "none", "dimensions_of_bonding": 3, "is_polar": true, "nearest_neighbours_Å": {"Zn–Al": 2.75, "Zn–Ga": 2.82}, "neighbours": {"Zn": "4 Al at 2.75 Å, 4 Ga at 2.82 Å and 4 Zn at 2.85 Å [cuboctahedron]", "Ga": "4 Zn at 2.82 Å, 4 Ga at 2.85 Å and 4 Al at 2.86 Å [cuboctahedron]", "Al": "4 Zn at 2.75 Å, 4 Al at 2.85 Å and 4 Ga at 2.86 Å [cuboctahedron]"}, "lowest_mixture_of_other_formulas": [{"formula": "Al", "share_of_atoms": 0.333}, {"formula": "Ga", "share_of_atoms": 0.333}, {"formula": "Zn", "share_of_atoms": 0.333}], "energy_above_that_mixture_meV_per_atom": 81}, "structure": {"cell": {"a": 2.845, "c": 11.762}, "sites": [["Zn", "2a", 0, 0, 0], ["Ga", "2a", 0, 0, 0.332], ["Al", "2a", 0, 0, 0.6595]], "relaxed_in": "r²SCAN", "before_relaxation": {"source": "a calculated one from the Alexandria database", "space_group": "I4mm", "cell": {"a": 2.854, "c": 12.298}, "sites": [["Zn", "2a", 0, 0, 0], ["Ga", "2a", 0, 0, 0.3337], ["Al", "2a", 0, 0, 0.658]]}}, "notes_on_the_results": {"notes": ["No lower state came from starting with parallel spins."]}, "run_times": {"relaxation_and_ground_state": ["The learned potential PET-MAD, first guess at the structure, which DFT may not use (3 atoms): 10 s on 4 vCPUs (AMD EPYC).", "r²SCAN single point, 4 runs (3 atoms): from 5 s (243 k-points, spin-polarised) to 7 s (675 k-points, spin-polarised, light settings) on 4 vCPUs (Intel Xeon), summing to 24 s.", "r²SCAN relaxation (3 atoms, 800 k-points, 6 steps): 9 s on 4 vCPUs (Intel Xeon).", "r²SCAN relaxation (3 atoms, 4,608 k-points, 4 steps): 8 s on 16 vCPUs (AMD EPYC).", "r²SCAN single point with band energies (3 atoms, 1,125 k-points, bands at 351 k-points): 10 s on 4 vCPUs (Intel Xeon).", "Together these used 5.7 vCPU-minutes."]}}